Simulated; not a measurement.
{"formula": "MoO3", "space_group": "Pna2_1", "property": "band gap", "method": {"name": "HSE06, without phonons or spin–orbit coupling, but for the values that name the coupling", "program": "dft", "known_error": "In our tests on 25 oxides of early transition metals to which it gave 2 to 4 eV, HSE06 missed the measured gap, mostly an edge of absorption, by 0.4 eV on average, and was usually too wide."}, "notes": ["HSE06's band edges were sought on its k-mesh, at points where the ground state's bands lie at or near their edges, and where its own levels pointed to a narrower gap. So a place that symmetry doesn't fix is usually taken from those bands, and is only rough.", "Coordinates of k are in the reciprocal axes of the conventional cell."], "structure": {"cell": {"a": 5.587, "b": 5.423, "c": 7.164}, "sites": [["Mo", "4a", 0.0834, 0.006, 0], ["O", "4a", 0.0083, 0.9309, 0.2479], ["O", "4a", 0.1987, 0.2867, 0.4594], ["O", "4a", 0.2512, 0.7711, 0.5362]], "relaxed_in": "r²SCAN", "starting_structure": "a calculated one from the Alexandria database"}, "values": {"band_gap_eV": 3.08, "gap_type": "indirect", "valence_top_at": "Γ", "conduction_bottom_at": "near k = (0.5, 0.5, 0.13)", "least_direct_gap_eV": 3.13, "least_direct_gap_at": "near k = (0.5, 0.5, 0.13)", "band_gap_with_spin_orbit_eV": 3.07}, "measured": ["Measured on MoO3 (orthorhombic alpha-MoO3, Pnma): band gap 3.2 eV.", "Measured on MoO3 (α, orthorhombic): band gap 3.0 eV (bulk, approximate value).", "Measured on MoO3 (Pnma): optical gap 3.05 eV.", "Measured on MoO3 (orthorhombic alpha-MoO3, Pnma): smallest direct gap 3.2 eV (nanostructure, diffuse reflectance spectroscopy)."], "ground_state": {"method": "r²SCAN", "program": "dft", "energy_above_hull_meV_per_atom": 0, "band_gap_eV": 2.19, "magnetic_order": "none"}, "notes_on_the_results": {"notes": ["The gap with spin–orbit coupling is HSE06's, less the 0.01 eV that the coupling takes from the gap in r²SCAN on this structure."]}, "run_times": {"this_property": ["HSE06 single point with band energies (16 atoms, 54 k-points, bands at 7 k-points): 31 s on 16 vCPUs (AMD EPYC).", "r²SCAN+SOC single point with band energies (16 atoms, 48 k-points, with a search for the band edges over many further k-points): 37 s on 16 vCPUs (AMD EPYC).", "Together these used 18 vCPU-minutes.", "Of these, the runs added for a study of the band edges with spin–orbit coupling (methods run: r²SCAN+SOC) used 9.9 vCPU-minutes.", "A calculation may also rest on runs that weren't added for it."]}}